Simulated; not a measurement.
{"formula": "Cs4AgI2Cl", "space_group": "P2/m", "property": "effective masses", "method": {"name": "r²SCAN+rVV10 without spin–orbit coupling or phonons, as the bare bands' conductivity masses, averaged over each edge's carriers at 300 K", "program": "The DFT code and BoltzTraP2 26.3.1", "known_error": "We have no test on bands as narrow as its holes', whose masses depend strongly on the functional, and whose real carriers often hop as small polarons, while in our tests the electrons' masses of 12 semiconductors were 8% off HSE06's."}, "notes": ["A carrier's mass is the harmonic mean over directions.", "The distance to the next band is the least at one k-point, among the states within 0.1 eV of the edge.", "Coordinates of k are in the reciprocal axes of the conventional cell.", "The remaining notes are on the crystal's structure and ground state.", "r²SCAN+rVV10 puts Cu's and Ag's filled d levels too high, so such a compound's gap is typically 1 to 2 eV too narrow, and can close."], "values": {"electron_mass_mₑ": 0.73, "electron_masses_by_direction_mₑ": {"at 3° from [101]": 0.5, "along b": 0.55, "at 3° from [10−1]": 3.5}, "electron_density_of_states_mass_mₑ": 1.6, "effective_density_of_conduction_states_at_300_K_per_cm3": 5e+19, "conduction_bottom_at": "zone-boundary point k = (0, 0, 0.5)", "distance_to_the_next_conduction_band_eV": 0.29, "hole_mass_mₑ": 3.4, "hole_masses_by_direction_mₑ": {"along b": 1.4, "at 5° from [10−1]": 6.7, "at 5° from [101]": 35}, "hole_density_of_states_mass_mₑ": 3.7, "effective_density_of_valence_states_at_300_K_per_cm3": 1.8e+20, "valence_top_at": "zone-boundary point k = (0, 0.5, 0.5)", "distance_to_the_next_valence_band_eV": 1.78}, "structure": {"cell": {"a": 9.1, "b": 5.231, "c": 9.097, "beta": 109.26}, "sites": [["Cs", "2m", 0.2268, 0, 0.7332], ["Cs", "2n", 0.2331, 0.5, 0.2549], ["Ag", "1a", 0, 0, 0], ["I", "1e", 0.5, 0.5, 0], ["I", "1g", 0.5, 0, 0.5], ["Cl", "1f", 0, 0.5, 0.5]], "relaxed_in": "r²SCAN+rVV10", "starting_structure": "a calculated one from the Alexandria database"}, "ground_state": {"method": "r²SCAN+rVV10", "program": "dft", "energy_above_hull_meV_per_atom": 104, "magnetic_order": "none"}, "run_times": {"this_property": ["r²SCAN+rVV10 single point with band energies, 6 runs (8 atoms, 32 k-points): from 17 s (bands at 40 k-points) to 28 s (bands at 320 k-points) on 16 vCPUs (Intel Xeon), summing to 2.0 min.", "BoltzTraP2, band interpolation and Boltzmann transport (8 atoms, 3 bands, 794 irreducible k-points): 18 s on 4 vCPUs (AMD EPYC).", "Together these used 33 vCPU-minutes."]}}